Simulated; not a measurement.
{"step": "Ni(Cp)* → Ni(cyclo[CCHCHCHCH])* + H*", "abbreviations": {"Cp": "cyclopentadienyl, C5H5"}, "face": "NiSi(111)", "about": "Part of a network of reactions for the thermal atomic layer deposition of NiSi on itself. The slab was cut from the crystal at rev-vdW-DF2's lattice (a = 5.156, b = 3.364, c = 5.600 Å), and is 8.2 Å thick, with its lowest 57% of atoms held and Ni and Si outermost. In rev-vdW-DF2 it had the lowest surface energy, by only 1 to 3%, of 39 endings of 9 low-index faces that aren't polar, each in its smallest cell, at chemical potentials midway between those of the film's equilibria with its two neighbouring solids. In rev-vdW-DF2's tests of this slab with Cl, CO and an adatom, a finer k-mesh than the energies' moved an energy of adsorption by up to 0.01 eV (0.8%), a wider cell (where the site was the same) by 0.009 eV (0.7%), and more held layers by 0.03 eV (2.3%), where the percentages are of those energies' mean size.", "method": "Plane-wave PAW DFT in our DFT code. rev-vdW-DF2 made the structures and vibrations, from starts that learned potentials proposed, and r²SCAN+rVV10, optB88-vdW and RPBE are single points on those structures. optB88-vdW is close kin to rev-vdW-DF2, so their agreement shows little, and RPBE has no dispersion, so it binds large fragments too weakly. A star marks what is adsorbed. Each fragment is alone in its cell on a clean face, where a film that grows is crowded and rough. Energies are electronic, with no zero-point energy unless they say so. The slab is Ni42Si48, with its lowest 51 atoms held, in a cell of 1.16 nm² by 25 Å, with a dipole correction. Its k-mesh is 2×2 shifted for structures and 3×3 shifted for energies, which are extrapolated from a Gaussian smearing of 0.2 eV. Each energy had a search for lower electronic states. rev-vdW-DF2's also tested for a magnet, and the other methods have spin only where it found one. Wavenumbers are with the slab held still, so by the reduced mass the stretch of a bond to one of its atoms is too low, by up to about half where that atom is much the lighter. Reactants and products are each at their lowest found, and apart, from runs that aren't among those timed here. Atoms count as bonded within 1.22 times the sum of their covalent radii plus 0.1 Å, and hollows of different stacking aren't told apart.", "search": "The learned potential PET-MAD began 18 scans and 40 guesses with the bonds half made, and refined the lowest, which it also tried at 24 other places. Another learned potential climbed from 32 copies of the lowest tops. DFT tried 4 of the lowest paths, and a lower one may exist. Moves between sites and conformers are taken to be faster than the step. One calculator jumped between all these structures, which is the likely cause of any warning on its trajectory's energy.", "known_errors": ["Against 15 barriers of small molecules on Ru, Rh, Ir and NiAl, derived from measurements (three are those of functionals that match molecular beams, one of them RPBE), the mean absolute error was 0.41 eV (46% of the mean size) in rev-vdW-DF2, 0.50 (55%) in r²SCAN+rVV10, 0.35 (39%) in optB88-vdW and 0.16 (18%) in RPBE. On average rev-vdW-DF2 put the 7 from the gas 0.56 eV (77%) too low, the 5 splittings on the surface 0.29 eV (31%) too low and the 3 recombinations 0.28 eV (22%) too high. In rev-vdW-DF2, 29 differences between them of over 0.2 eV (0.87 on average) were 58% off, and 86% had the right sign. So rev-vdW-DF2 missed our pass mark (0.2 eV and 25%, with differences under 50% off and 85% right in sign). RPBE met it. Trends between faces are barely tested. No measured case had a halogen, a precursor or a large ligand, or was on Mo or a silicide.", "In all 26 whole reactions that were checked against tabulated enthalpies (of metal halides, carbonyls and RuO₄), all four methods put the way from the gaseous precursor to the film too far uphill, by a mean 1.6 to 1.9 eV a molecule (47% to 57% of the mean size). Their spread doesn't show this error, and how it's shared among the steps is unknown.", "A random 162 steps were searched again on PET-MAD alone, about three times as hard and from another seed. In rev-vdW-DF2 its top was over 0.1 eV lower (about 14% of a typical barrier) in 24, and that much higher in 11. Only 10 of the lower ones were converged saddles that lead to the products, and those were at most 0.5 eV lower.", "As a test of the program alone, VASP made r²SCAN+rVV10 single points on the same structures for 1099 steps of smaller fragments without spin. Its barriers differed from our DFT code's by a mean 0.004 eV (0.6% of their mean size), and by at most 0.03."], "outcome": "The top is a saddle that was converged on DFT's forces, with a negative curvature along its mode. DFT relaxations from its two sides gave the structures before and after it. Those could stop at 0.05 eV/Å, so either may be a shelf and no true minimum.", "top_above_the_reactants_eV": {"rev-vdW-DF2": 1.59, "r²SCAN+rVV10": 1.61, "optB88-vdW": 1.62, "RPBE": 1.89, "range": "0.30 eV, 18% of their mean size (0.03 eV without RPBE)"}, "reaction_energy_eV": {"rev-vdW-DF2": -0.15, "r²SCAN+rVV10": -0.31, "optB88-vdW": -0.12, "RPBE": -0.04, "range": "0.27 eV, 174% of their mean size (0.19 eV without RPBE)", "signs": "agree"}, "rates": {"about": "By transition-state theory, at kT/h over the highest in free energy of the top and the two sides, with no tunnelling, diffusion or count of equivalent paths. Where two fragments meet, a constant is per site, and is to be multiplied by both coverages. The adsorbate's atoms vibrate harmonically on a rigid slab, with imaginary modes and those under 50 cm⁻¹ raised to that, which understates the entropy of what is loosely bound.", "°C": [200, 300, 400], "forward": {"rev-vdW-DF2_zero_point_change_to_the_top_eV": -0.23, "rev-vdW-DF2_prefactor_over_the_top_at_300_°C_per_s": "6.0e+11", "log10_rate_constant_per_s": {"rev-vdW-DF2": [-2.7, -0.2, 1.7], "r²SCAN+rVV10": [-3.0, -0.4, 1.5], "optB88-vdW": [-3.1, -0.4, 1.4], "RPBE": [-6.0, -2.8, -0.6], "range": [3.3, 2.6, 2.3], "range_without_RPBE": [0.4, 0.2, 0.3]}}, "backward": {"rev-vdW-DF2_zero_point_change_to_the_top_eV": -0.13, "rev-vdW-DF2_prefactor_over_the_top_at_300_°C_per_s": "4.4e+12", "log10_rate_constant_per_s": {"rev-vdW-DF2": [-4.6, -1.5, 0.6], "r²SCAN+rVV10": [-6.5, -3.1, -0.7], "optB88-vdW": [-4.6, -1.5, 0.6], "RPBE": [-6.6, -3.2, -0.8], "range": [2.0, 1.7, 1.4], "range_without_RPBE": [1.9, 1.6, 1.3]}}}, "in_rev-vdW-DF2": {"apart": {"Ni(Cp)*": "Ni to 1 Ni and 3 Si", "Ni(cyclo[CCHCHCHCH])*": "Ni to 2 Ni and 3 Si; C to 1 Si", "H*": "H to 1 Si"}, "along_the_path": {"before": {"eV_against_the_top_on_the_structures_mesh": -0.02, "parting_C6–H7_Å": 1.2, "bonded": "Ni to 1 Ni and 3 Si; C to 1 Si (×2)"}, "top": {"eV_against_the_top_on_the_structures_mesh": 0.0, "parting_C6–H7_Å": 1.36, "bonded": "Ni to 1 Ni and 3 Si; C to 1 Si (×2)"}, "after": {"eV_against_the_top_on_the_structures_mesh": -0.49, "parting_C6–H7_Å": 2.23, "bonded": "Ni to 3 Si; C to 1 Si (×2); H to 1 Ni and 1 Si"}}, "at_the_top": {"bonds_to_the_slab_Å": {"Ni1–Si(s)": [2.21, 2.21, 2.36], "Ni1–Ni(s)": [2.75], "C4–Si(s)": [1.92], "C6–Si(s)": [1.93]}, "own_bonds_Å": {"Ni1–C2": 2.1, "C2–C4": 1.52, "C4–C6": 1.54, "C6–H7": 1.36, "C6–C8": 1.44, "C2–C10": 1.44, "C8–C10": 1.41}, "bader_charge_e": -1.63, "bader_charges_e": {"Ni1": -0.23, "C2": -0.13, "C4": -0.6, "C6": -0.7, "C8": -0.03, "C10": -0.09}, "work_function_eV": {"clean": 4.92, "with_it": 4.36}, "d_band_centre_of_the_bonded_atoms_when_clean_eV": -1.9, "largest_move_of_a_slab_atom_Å": 0.49, "wavenumbers_cm-1": "687i 120 139 174 197 208 265 290 322 334 530 639 732 757 788 826 873 885 929 936 981 1027 1039 1068 1108 1144 1261 1359 1370 2864 3054 3086 3103", "structure_Å": "Ni1 0.00 0.00 0.90; C2 0.65 -1.54 2.17; H3 1.55 -1.17 2.67; C4 0.66 -2.94 1.56; H5 1.03 -3.64 2.34; C6 -0.83 -3.25 1.37; H7 -1.18 -2.47 0.31; C8 -1.51 -2.42 2.33; H9 -2.57 -2.47 2.54; C10 -0.66 -1.37 2.73; H11 -0.94 -0.59 3.44; Si(s) -1.19 -0.84 -0.76; Ni(s) -1.98 1.35 -0.44; Si(s) 0.17 2.06 -0.23; Si(s) 1.91 0.01 -0.21; Si(s) 1.69 -3.30 -0.03; Si(s) -1.44 -4.56 0.10"}}, "run_times": ["a search for a fragment's poses with the learned potential PET-MAD (101 atoms): 311 s on 16 vCPUs (AMD EPYC).", "a search for a step's saddles with the learned potential PET-MAD (101 atoms): 860 s on 16 vCPUs (AMD EPYC).", "rev-vdW-DF2 search for a saddle and its ends in our DFT code, with the learned potential PET-MAD choosing the steps, 2 runs (101 atoms): 292 to 575 s each on 16 vCPUs (AMD EPYC).", "rev-vdW-DF2 relaxation of a slab in our DFT code (90 atoms): 40 s on 16 vCPUs (AMD EPYC).", "rev-vdW-DF2 single point on a slab in our DFT code, with a search for lower electronic states, 3 runs (90 to 101 atoms): 27 to 308 s each on 16 vCPUs (AMD EPYC).", "r²SCAN+rVV10 single point on a slab in our DFT code, with a search for lower electronic states, 2 runs (90 to 101 atoms): 126 to 215 s each on 16 vCPUs (AMD EPYC).", "optB88-vdW single point on a slab in our DFT code, with a search for lower electronic states, 2 runs (90 to 101 atoms): 44 to 53 s each on 16 vCPUs (AMD EPYC).", "RPBE single point on a slab in our DFT code, with a search for lower electronic states, 2 runs (90 to 101 atoms): 29 to 39 s each on 16 vCPUs (AMD EPYC).", "searches for saddles and their ends with a learned potential, and not DFT (101 atoms): 41 s on one shared H100.", "rev-vdW-DF2 force constants of an adsorbate by finite differences in our DFT code, 2 runs (101 atoms): 425 to 492 s each on 16 vCPUs (AMD EPYC)."]}